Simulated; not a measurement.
{"formula": "PbCuF5", "space_group": "C2/c", "property": "effective masses", "method": {"name": "r²SCAN without spin–orbit coupling or phonons, as the bare bands' conductivity masses, averaged over each edge's carriers at 300 K", "program": "The DFT code and BoltzTraP2 26.3.1", "known_error": "We have no test on magnets, whose masses depend strongly on the functional."}, "notes": ["A carrier's mass is the harmonic mean over directions.", "The distance to the next band is the least at one k-point, among the states within 0.1 eV of the edge.", "Spin–orbit coupling on its heavy atoms can change the masses markedly.", "The moments are held in their order, which a real crystal may have lost at 300 K. Another order, even of nearly the same energy, can halve or double a heavy mass.", "Coordinates of k are in the reciprocal axes of the conventional cell.", "The remaining notes are on the crystal's structure and ground state.", "r²SCAN can choose the wrong magnetic order, or give one to a crystal that really has none."], "caution": "Some of these results are doubtful; see the notes after them.", "structure": {"cell": {"a": 9.191, "b": 6.723, "c": 7.667, "beta": 114.71}, "sites": [["Pb", "4e", 0, 0.4545, 0.25], ["Cu", "4a", 0, 0, 0], ["F", "4e", 0, 0.0577, 0.25], ["F", "8f", 0.0145, 0.2797, 0.9697], ["F", "8f", 0.2231, 0.0218, 0.614]], "relaxed_in": "r²SCAN", "starting_structure": "a calculated one from the Alexandria database"}, "values": {"electron_mass_mₑ": 2.4, "electron_masses_by_direction_mₑ": {"at 4° from [10−1]": 1.8, "at 7° from [101]": 2.6, "along b": 3.5}, "electron_density_of_states_mass_mₑ": 3.4, "effective_density_of_conduction_states_at_300_K_per_cm3": 1.5e+20, "conduction_bottom_at": "zone-boundary point k = (1, 0, −0.5)", "distance_to_the_next_conduction_band_of_its_spin_eV": 0.42, "hole_mass_mₑ": 0.69, "hole_masses_by_direction_mₑ": {"at 5° from the normal to the bc plane": 0.29, "along b": 1.8, "at 5° from c": 2.8}, "hole_density_of_states_mass_mₑ": 1.1, "effective_density_of_valence_states_at_300_K_per_cm3": 2.8e+19, "valence_top_at": "zone-boundary point k = (1, 0, −0.5)", "distance_to_the_next_valence_band_of_its_spin_eV": 1.02}, "ground_state": {"method": "r²SCAN", "program": "dft", "energy_above_hull_meV_per_atom": 55, "magnetic_order": "antiferromagnetic"}, "notes_on_the_results": {"notes": ["The gap of these bands, 0.21 eV, is well under HSE06's, 1.49, but HSE06 can overstate the gaps of such compounds, so either may be the nearer.", "The remaining notes are on the crystal's structure and ground state.", "Against the structure on which the magnetic orders were first compared, the lowest one's relaxation strains the crystal by up to 2.4% and shifts atoms by up to 0.05 Å.", "Without a U, the gap in r²SCAN of a compound with moments on an open d shell can be several times too narrow."]}, "run_times": {"this_property": ["r²SCAN single point with band energies, 5 runs (14 atoms, 432 k-points, spin-polarised): from 69 s (bands at 121 k-points) to 1.7 min (bands at 320 k-points) on 16 vCPUs (Intel Xeon), summing to 6.6 min.", "BoltzTraP2, band interpolation and Boltzmann transport (14 atoms, 4 bands, 642 irreducible k-points): 8 s on 4 vCPUs (AMD EPYC).", "Together these used 1.8 vCPU-hours."]}}